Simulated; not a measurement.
{"formula": "GaSnBiTe", "space_group": "R3m", "property": "electric field gradients and quadrupole couplings", "method": {"name": "r²SCAN+rVV10", "program": "dft", "known_error": "These runs use's own PAW data, which differ from the ground state's."}, "notes": ["Spin–orbit coupling is left out, which can move the gradients at and beside Sn, Bi and Te. In our tests it moved some heavy elements' by next to nothing, and Bi's in Bi₂Se₃ by over half."], "caution": "Some of these results are doubtful; see the notes after them.", "structure": {"cell": {"a": 4.295, "c": 25.515}, "sites": [["Ga", "3a", 0, 0, 0], ["Sn", "3a", 0, 0, 0.1021], ["Bi", "3a", 0, 0, 0.8254], ["Te", "3a", 0, 0, 0.2878]], "relaxed_in": "r²SCAN+rVV10", "starting_structure": "a calculated one from the Alexandria database"}, "values": {"sites": {"Ga": {"Vzz_1e21_V_per_m2": -6.03, "asymmetry": 0.0, "isotope": "69Ga", "quadrupole_coupling_size_MHz": 24.9, "highest_NQR_line_MHz": 12.5}, "Sn": {"Vzz_1e21_V_per_m2": -3.84, "asymmetry": 0.0}, "Bi": {"Vzz_1e21_V_per_m2": -5.34, "asymmetry": 0.0, "Vzz_axis": "along c", "isotope": "209Bi", "quadrupole_coupling_size_MHz": 54.5, "highest_NQR_line_MHz": 9.08}, "Te": {"Vzz_1e21_V_per_m2": -27.0, "asymmetry": 0.0}}}, "ground_state": {"method": "r²SCAN+rVV10", "program": "dft", "energy_above_hull_meV_per_atom": 78, "magnetic_order": "none"}, "notes_on_the_results": {"notes": ["The gradients are for atoms at rest. Vzz is the tensor's principal value of largest size. A coupling is the size of eQVzz/h, for the isotope's tabulated quadrupole moment Q (Stone, IAEA, INDC(NDS)-0833, 2021, and for Bi arXiv:2503.19488).", "By Löwdin's projections in the DFT code, Bi's p orbital along the axis of Vzz holds 1.16 electrons, and the two across it 1.02 each on average. These counts move charge from anions to cations, so they compare only between sites with like neighbours, and to about 0.03 electron. In our tests an imbalance of under 0.2 electron followed the gradient poorly.", "At Ga, Sn and Te, a coarser mesh of k-points may change the gradient by up to a quarter, or by 0.04 × 10²¹ V/m² where it is small.", "The remaining notes are on the crystal's structure and ground state.", "The ground state's bands, in r²SCAN+rVV10, touch or overlap only slightly, and that functional can close a real gap.", "Spin–orbit coupling takes the ground state's density of states at the Fermi level from 0.04 to 0.11 per eV per atom."]}, "run_times": {"this_property": ["r²SCAN+rVV10 single point with electric field gradients (4 atoms, 8,788 k-points): 2.6 min on 4 vCPUs (Intel Xeon).", "r²SCAN+rVV10 single point with electric field gradients on a coarser k-mesh as a check (4 atoms, 3,200 k-points): 26 s on 4 vCPUs (Intel Xeon).", "r²SCAN+rVV10 single point (4 atoms, 338 k-points): 16 s on 4 vCPUs (AMD EPYC).", "Together these used 13 vCPU-minutes."]}}